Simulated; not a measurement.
{"material": "perovskite SrTiO₃ with 4 Ca for Sr in 8 formula units, with its cations in a quasi-random order, as a (110) film clamped to the lattice of SrRuO₃", "wanted": "its permittivity, soft modes and gap, as a capacitor's dielectric", "series": ["perovskite SrTiO₃ with 4 Ca for Sr in 8 formula units, with its cations in a quasi-random order, as a (hkl) film clamped to the lattice of SrRuO₃: the film's plane changes", "perovskite SrTiO₃ with 4 M for Sr in 8 formula units, with its cations in a quasi-random order, as a (110) film clamped to the lattice of SrRuO₃: M changes"], "method": "Plane-wave PAW DFT in VASP 6.6.1 (a patched build, r10), at 0 K and without spin, in a neutral periodic cell, Sr₄Ca₄Ti₈O₂₄. It has a cutoff of 600 eV, mostly the GW potentials, a correction for Pulay stress, and 8 k-points, moved a quarter of a step off Γ. Its cations' order is the one in that cell whose pair correlations are nearest to a random alloy's. The learned potential PET-MAD searched for distortions from 33 shaken starts, and PBEsol relaxed its lowest 3 minima and went on from the lowest. As the cell repeats, its added Ca atoms form an endless network of sites under 4 Å apart. Each functional relaxed the atoms and the lattice itself, and went on downhill wherever a vibration at Γ was unstable, alone or with a strain, whose stiffness was taken from the learned potential. So only distortions with this cell's period were tried. The film is a bulk cell with no surfaces, which can stretch and shear out of its plane. Its strain is counted from the stress-free cell's lattice in the same functional, made cubic at its own volume, and is positive in tension. The electrode gives only its lattice, which is relaxed in that functional without spin. The misfit is between the two crystals' lattices, each averaged to its ideal phase's symmetry. Force constants are by central differences: along all 117 directions in PBEsol, and along the soft and polar ones (21 in r²SCAN+rVV10 and 20 in the LDA) in the others, with PBEsol's between the rest. Optical permittivities and Born charges are by perturbation theory, which VASP doesn't have for meta-GGAs. So each permittivity that is labelled r²SCAN+rVV10 has that functional's structure and forces, but PBEsol's optical part and Born charges on that structure. For fields of 1 MV/cm, the atoms are relaxed at fixed strain under the field's forces on their zero-field Born charges, with the symmetry that the field leaves. Gaps are on a finer mesh through Γ. A hybrid's is for the r²SCAN+rVV10 structure, as PBEsol's gap there plus the hybrid's change from it on a coarse mesh. The dielectric-dependent hybrid is PBE0 with its share of exact exchange set to 1 over PBEsol's mean optical permittivity there.", "definitions": "Permittivities are relative and at fixed strain, for one domain with classical ions at 0 K, and have no part from moving walls, hopping defects or carriers. a, b and c are the conventional axes of the ideal perovskite structure, as this cell deforms them. Where it shears them, values along a, b and c are along the three perpendicular directions that lie nearest to them. A mean is a third of the trace. A numerical range is for every force constant being 0.1 eV/Å² stiffer or softer, and a permittivity is given as over a value where a direction that carries a dipole is too flat to resolve. The permittivity between two fields is the change in electric displacement over the change in field, each applied to the relaxed cell. An axis's soft mode is the lowest transverse vibration that gives at least a tenth of the ions' permittivity along it, or else the one that gives most. Where several give about a tenth, a slight change in the forces can change which that is. Even with no strain, a film's plane can split equal vibrations, and so their share. A negative frequency is an imaginary one. A polar distortion is one that allows a polarisation which the ions on their ideal sites wouldn't, and may be only a dopant's off-centring. Shifts are from the nearest ideal sites, less the anions' mean shift. Their polarisation has no part from the electrons, and includes that of the atoms that move around a dopant or vacancy, which isn't ferroelectricity. Space groups hold within 0.012 Å, and coordinations are Hoppe's effective ones. A cell's framework is the bonds of the cations on Ti's sites, up to 1.3 times each one's mean length. The cell counts as its phase while it keeps most of the ideal framework's bonds, gains few others, and keeps roughly its shape, so it may be tilted, distorted, or rebuilt around a dopant.", "known_errors": ["Against measurements, where the first method is judged by marks that were set beforehand. In these checks alone, a cell with any polar distortion counts as having a 1/ε of 0, since none of the measured crystals is ferroelectric.", "1/ε of titanates and KTaO₃ at room temperature, in r²SCAN+rVV10, PBEsol and the LDA: 5 values are off by a mean 46%, 61% and 32%, or with signs −43%, −61% and −12% (mark 20%). That misses. Scored again afterwards, with each polar cell's own permittivity: 5 values are off by a mean 36%, 42% and 32%, or with signs −33%, −41% and −12%.", "1/ε of rutile, titanates and BaZrO₃ under 50 K, in r²SCAN+rVV10, PBEsol and the LDA: 6 values are off by a mean 32%, 49% and 31%, or with signs −27%, −49% and −2.7% (mark 20%). That misses.", "1/ε between undoped oxides or their axes, in r²SCAN+rVV10, PBEsol and the LDA: 20 changes are off by 23%, 24% and 26% of their mean size (mark 50%); the sign is right in 20, 20 and 20 of 20 (mark 80%). That passes. Scored again afterwards, with each polar cell's own permittivity: 20 changes are off by 24%, 26% and 26% of their mean size; the sign is right in 20, 19 and 20 of 20.", "1/ε with doping or alloying, in rutile, perovskites and MgO, where Al in rutile has only a sign, in r²SCAN+rVV10, PBEsol and the LDA: 7 changes are off by 132%, 122% and 136% of their mean size (mark 50%); the sign is right in 8, 5 and 7 of 10 (mark 80%). That misses. Scored again afterwards, with each polar cell's own permittivity: 7 changes are off by 62%, 72% and 63% of their mean size; the sign is right in 8, 6 and 7 of 10.", "Whether a crystal, alloy or strained film is ferroelectric when cold, in r²SCAN+rVV10, PBEsol and the LDA: it's right in 17, 15 and 17 of 19 (mark 80%). That passes.", "Anatase's soft mode under strain, with no measurement on strained rutile, in r²SCAN+rVV10, PBEsol and the LDA: 3 changes are off by 113%, 121% and 62% of their mean size (mark 50%); the sign is right in 3, 3 and 3 of 3 (mark 100%). That misses.", "SrTiO₃'s permittivity between ±1 MV/cm at room temperature, from a fit that is probably extrapolated, and which of two directions in rutile a field lowers more, in r²SCAN+rVV10, PBEsol and the LDA: 1 value is off by 39%, 54% and 17%, or with signs 39%, 54% and 17% (mark 30%); the sign is right in 1, 1 and 1 of 1 (mark 100%). That misses.", "Undoped oxides' soft modes at room temperature, in r²SCAN+rVV10, PBEsol and the LDA: 11 values are off by a mean 17%, 27% and 15%, or with signs −14%, −27% and −9% (mark 15%). That misses.", "Lattice constants from rutile to RuO₂, IrO₂ and SnO₂, in r²SCAN+rVV10, PBEsol and the LDA: 6 changes are off by 10%, 17% and 16% of their mean size (mark 20%); the sign is right in 6, 6 and 6 of 6 (mark 100%). That passes.", "Undoped oxides' lattice constants at room temperature, in r²SCAN+rVV10, PBEsol and the LDA: 12 values are off by a mean 0.2%, 0.3% and 1.2%, or with signs −0.2%, −0.3% and −1.2% (mark 0.5%). That passes.", "Undoped oxides' optical permittivity, which for the first method is PBEsol's on its structure, in r²SCAN+rVV10, PBEsol and the LDA: 7 values are off by a mean 15%, 16% and 15%, or with signs 15%, 16% and 15% (mark 10%). That misses.", "Undoped oxides' gaps, mostly optical ones, in HSE06, the dielectric-dependent hybrid, r²SCAN+rVV10, PBEsol and the LDA: 18 values are off by a mean 8%, 6%, 29%, 42% and 40%, or with signs −2.6%, 3.0%, −29%, −42% and −40% (mark 10%); 11 changes are off by 38%, 20%, 38%, 48% and 43% of their mean size (mark 50%); the sign is right in 10, 11, 10, 9 and 10 of 11 (mark 80%). That passes.", "Undoped SrTiO₃ is slightly ferroelectric here in r²SCAN+rVV10 and PBEsol, but not in the LDA, so a change that undoes this can raise its permittivity. The real crystal isn't polar even when cold, because of its ions' quantum motion, which is left out here.", "A ferroelectric cell's permittivity is that of one frozen domain. So a dopant or strain that makes it more polar can lower it here, and yet raise it at room temperature, by bringing the Curie point nearer. No such permittivity has a check against measurements.", "A finer k-mesh moved a soft mode's force constant by up to 0.1 eV/Å² in rutile, anatase and SrTiO₃, which is about 3% of a permittivity of 100, and 30% of one of 1,000. Equivalent axes can differ by as much. Four cases were repeated whole on finer meshes, which moved their gaps by under 1%.", "In the first 63 repeats in Quantum ESPRESSO, with other potentials, PBEsol's 1/ε differed by a median 3%. Soft crystals differed more: KTaO₃'s permittivity was about 330 here and 2,500 there, and BaO's 109 and 75.", "A doped cell is one arrangement, and not an average over them. So the arrangement, and the cell's shape, can decide the sign of a change, and of a trend with the share.", "The learned potential slightly favours polar forms. Of the first 135 cells that were searched again from another seed, two ended lower, by 1 and 4 meV per formula unit. "], "doubts": ["Some of these results are doubtful; see the notes after them."], "static_permittivity_along_a_b_c": {"r²SCAN+rVV10": [43.0, 212, 1110], "PBEsol": [42.2, 680], "LDA": [45.1, 211, 436]}, "principal_static_permittivities": {"r²SCAN+rVV10": [39.6, 204, 1120], "PBEsol": [38.9, 219, 700], "LDA": [45.0, 212, 436]}, "optical_permittivity_along_a_b_c": {"PBEsol on the r²SCAN+rVV10 structure": [5.52, 6.05, 6.04], "PBEsol": [5.49, 6.02, 5.99], "LDA": [5.7, 6.13, 6.13]}, "normal to the film": {"static_permittivity's_numerical_range": {"r²SCAN+rVV10": [112, 162], "PBEsol": [117, 184], "LDA": [113, 174]}, "permittivity_between_fields_of_±1_MV_per_cm": {"r²SCAN+rVV10": 124, "PBEsol": 133, "LDA": 136}, "polarisation_gained_in_each_field_uC_per_cm2": {"r²SCAN+rVV10": [8.95, 12.88], "PBEsol": [8.94, 14.51], "LDA": [8.93, 15.05]}, "energy_stored_in_each_field_J_per_cm3": {"r²SCAN+rVV10": [4.22, 6.17], "PBEsol": [4.09, 6.57], "LDA": [4.16, 6.48]}}, "soft_mode_along_a_b_c_per_cm": {"r²SCAN+rVV10": [129, 41, 41], "PBEsol": [66, 46, 46], "LDA": [72, 49, 65]}, "its_share_of_the_ions'_permittivity": {"r²SCAN+rVV10": [0.13, 0.13, 0.92], "PBEsol": [0.15, 0.54, 0.3], "LDA": [0.15, 0.61, 0.88]}, "the_cell's_lowest_and_highest_optical_vibration_per_cm": {"PBEsol": [46, 802]}, "gap_eV": {"r²SCAN+rVV10": 2.46, "PBEsol": 2.09, "LDA": 2.08, "HSE06": 3.61, "dielectric-dependent hybrid": 3.61}, "dielectric-dependent_hybrid's_share_of_exact_exchange": 0.17, "space_group": {"r²SCAN+rVV10": "P1, with a polar distortion", "PBEsol": "P1, with a polar distortion", "LDA": "Pm, with a polar distortion"}, "a_b_c_A": {"r²SCAN+rVV10": [3.913, 3.842, 3.91], "PBEsol": [3.912, 3.832, 3.9], "LDA": [3.859, 3.803, 3.864]}, "angles_deg": {"r²SCAN+rVV10": [90.0, 90.0, 90.9], "PBEsol": [90.0, 90.0, 90.8], "LDA": [90.0, 90.0, 91.0]}, "volume_per_formula_unit_A3": {"r²SCAN+rVV10": 58.78, "PBEsol": 58.46, "LDA": 56.7}, "mean_polar_shift_of_Ti_along_a_b_c_A": {"r²SCAN+rVV10": [-0.155, 0.028, 0.02], "PBEsol": [-0.162, 0.028, 0.028], "LDA": [-0.137, 0.026, 0.0]}, "mean_angle_at_the_anions_that_join_octahedra_deg": {"r²SCAN+rVV10": 161.2, "PBEsol": 160.4, "LDA": 160.0}, "as_a_film": {"normal_along_a_b_c": [0.7, 0.71, 0.0], "electrode's_a_A": {"r²SCAN+rVV10": [3.91], "PBEsol": [3.9], "LDA": [3.864]}, "strain_of_a_that_sets_the_plane_percent": {"r²SCAN+rVV10": [1.09], "PBEsol": [0.96], "LDA": [1.09]}, "mean_stress_in_the_plane_GPa": {"r²SCAN+rVV10": 4.2, "PBEsol": 3.6, "LDA": 4.2}, "energy_over_the_stress-free_cell_meV_per_formula_unit": {"r²SCAN+rVV10": 21.9, "PBEsol": 17.9, "LDA": 19.5}}, "what_explains_them_in_r²SCAN+rVV10": {"by_element": {"Sr": {"mean_bond_A": 2.692, "shortest_bond_A": 2.475, "coordination": 10.3, "largest_shift_A": 0.18, "mean_PBEsol_born_charge_along_a_b_c_e": [2.65, 2.52, 2.49]}, "Ca": {"mean_bond_A": 2.526, "shortest_bond_A": 2.38, "coordination": 8.2, "largest_shift_A": 0.48, "mean_PBEsol_born_charge_along_a_b_c_e": [2.49, 2.51, 2.58]}, "Ti": {"mean_bond_A": 1.945, "shortest_bond_A": 1.816, "coordination": 5.5, "largest_shift_A": 0.19, "mean_PBEsol_born_charge_along_a_b_c_e": [5.82, 6.8, 6.69]}, "O": {"largest_shift_A": 0.39, "mean_PBEsol_born_charge_along_a_b_c_e": [-2.8, -3.11, -3.08]}}, "framework's_bonds": {"ideal": 48, "lost": 0, "new": 0}, "valence_edge": {"over_the_mean_potential_at_the_oxygen_cores_eV": 122.17, "elements'_shares": {"O": 0.98}}, "conduction_edge": {"over_the_mean_potential_at_the_oxygen_cores_eV": 124.63, "elements'_shares": {"Ti": 0.94}}}, "changes": {"from": "perovskite SrTiO₃ with 4 Ca for Sr in 8 formula units, with its cations in a quasi-random order, as a (110) film at 0% biaxial strain", "1000 over the static permittivity normal to the film": {"r²SCAN+rVV10": 0.9, "PBEsol": 2.3, "LDA": 2.6, "methods_agree_on_the_sign": "yes"}, "1000 over the mean static permittivity": {"r²SCAN+rVV10": -3.8, "PBEsol": -1.4, "LDA": -1.2, "methods_agree_on_the_sign": "yes"}, "the permittivity between fields of ±1 MV/cm normal to the film": {"r²SCAN+rVV10": 4.0, "PBEsol": 3.0, "LDA": 9.0, "methods_agree_on_the_sign": "too close to tell"}, "the gap, in eV": {"r²SCAN+rVV10": 0.0, "PBEsol": 0.01, "LDA": -0.01, "HSE06": 0.0, "dielectric-dependent hybrid": 0.01, "methods_agree_on_the_sign": "too close to tell"}}, "r²SCAN+rVV10_structure": {"cell_A": [[7.826, -0.135, -0.002], [0.006, 7.684, -0.002], [0.0, 0.0, 7.819]], "fractional_positions": {"Sr": "0.0070 0.0027 0.0002; 0.9997 0.0020 0.5012; 0.9861 0.5007 0.5011; 0.5045 0.0011 0.0014", "Ca": "0.9475 0.5003 0.0005; 0.4529 0.0021 0.5002; 0.4926 0.5004 0.0019; 0.4840 0.5107 0.5007", "Ti": "0.2430 0.2593 0.2477; 0.2437 0.2592 0.7552; 0.2411 0.7456 0.2471; 0.2419 0.7455 0.7559; 0.7356 0.2482 0.2579; 0.7348 0.2487 0.7456; 0.7366 0.7548 0.2574; 0.7357 0.7544 0.7464", "O": "0.2878 0.2457 0.9995; 0.0102 0.2862 0.2211; 0.2280 0.9978 0.2556; 0.2358 0.2589 0.4992; 0.0106 0.2862 0.7779; 0.2282 0.9978 0.7435; 0.2895 0.7510 0.9995; 0.0090 0.7118 0.2192; 0.3065 0.4995 0.2480; 0.2333 0.7377 0.4992; 0.0094 0.7115 0.7797; 0.3067 0.4995 0.7514; 0.7237 0.2745 0.9983; 0.5067 0.2105 0.2789; 0.7866 0.9991 0.2274; 0.7837 0.2342 0.4989; 0.5066 0.2105 0.7198; 0.7871 0.9990 0.7704; 0.7211 0.7234 0.9982; 0.5076 0.7855 0.2838; 0.7207 0.4986 0.2709; 0.7858 0.7613 0.4988; 0.5075 0.7854 0.7146; 0.7211 0.4986 0.7253"}}, "notes_on_the_results": {"doubts": ["In PBEsol and the LDA a vibration that carries a dipole is so soft that the static permittivity normal to the film is uncertain by more than 20%.", "The functionals end in different space groups, which adds to their differences.", "The dopants have one of several orientations to the film, the same at every strain. In the stress-free cell, PBEsol's permittivity is 199 normal to this plane, and 82.5 to 240 over the planes that are equivalent without dopants or distortions.", "In the LDA a field of 1 MV/cm seems to switch the cell to another polarisation or form, which may even lie slightly lower, so the permittivity between the fields includes that jump, and may not be reversible.", "In r²SCAN+rVV10, PBEsol and the LDA the cell is polar, so its permittivity may be a frozen ferroelectric's, and far from that at room temperature."]}, "run_times": ["a search with the learned potential PET-MAD, 3 runs (20 to 40 atoms): 105 to 260 s each on 16 vCPUs (AMD EPYC, Intel Xeon).", "PBEsol relaxation in VASP, 8 runs (40 atoms): 291 to 448 s each on 32 vCPUs (AMD EPYC, Intel Xeon).", "PBEsol forces on displaced atoms in VASP, 18 runs (40 atoms): 858 to 2,365 s each on 32 vCPUs (AMD EPYC, Intel Xeon).", "PBEsol relaxation in VASP (20 atoms): 1,332 s on 16 vCPUs (AMD EPYC).", "r²SCAN+rVV10 relaxation in VASP, 2 runs (40 atoms): 1,274 to 1,547 s each on 32 vCPUs (AMD EPYC).", "PBEsol permittivity and Born charges by perturbation theory in VASP, 3 runs (40 atoms): 1,409 to 2,744 s each on 32 vCPUs (AMD EPYC).", "r²SCAN+rVV10 forces on displaced atoms in VASP, 13 runs (40 atoms): 747 to 1,919 s each on 32 vCPUs (AMD EPYC, Intel Xeon).", "r²SCAN+rVV10 relaxation in VASP (20 atoms): 2,132 s on 16 vCPUs (Intel Xeon).", "r²SCAN+rVV10 relaxation under constant forces in VASP, 4 runs (40 atoms): 931 to 1,766 s each on 32 vCPUs (AMD EPYC).", "r²SCAN+rVV10 levels on a fine mesh in VASP (40 atoms): 871 s on 32 vCPUs (AMD EPYC).", "PBEsol relaxation under constant forces in VASP, 2 runs (40 atoms): 687 to 892 s each on 32 vCPUs (AMD EPYC).", "PBEsol levels on a fine mesh in VASP, 3 runs (40 atoms): 515 to 656 s each on 32 vCPUs (AMD EPYC).", "LDA relaxation in VASP, 2 runs (40 atoms): 644 to 902 s each on 32 vCPUs (AMD EPYC).", "LDA forces on displaced atoms in VASP, 5 runs (40 atoms): 241 to 1,967 s each on 32 vCPUs (AMD EPYC).", "LDA relaxation in VASP (20 atoms): 1,963 s on 16 vCPUs (AMD EPYC).", "LDA permittivity and Born charges by perturbation theory in VASP (40 atoms): 2,025 s on 32 vCPUs (AMD EPYC).", "LDA relaxation under constant forces in VASP, 2 runs (40 atoms): 344 to 999 s each on 32 vCPUs (AMD EPYC).", "LDA levels on a fine mesh in VASP (40 atoms): 280 s on 32 vCPUs (AMD EPYC).", "HSE06 single point in VASP, 2 runs (40 atoms): 997 to 1,207 s each on 32 vCPUs (AMD EPYC).", "dielectric-dependent hybrid single point in VASP (40 atoms): 973 s on 32 vCPUs (AMD EPYC)."]}